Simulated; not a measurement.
{"formula": "SrCaAu4In2", "space_group": "R-3m", "property": "electric field gradients and quadrupole couplings", "method": {"name": "r²SCAN", "program": "dft", "known_error": "These runs use's own PAW data, which differ from the ground state's."}, "notes": ["The gradients are for atoms at rest. Vzz is the tensor's principal value of largest size. A coupling is the size of eQVzz/h, for the isotope's tabulated quadrupole moment Q (Stone, IAEA, INDC(NDS)-0833, 2021). A site's number counts its element's sites in the structure's order.", "Spin–orbit coupling is left out, which can move the gradients at and beside Au and In. In our tests it moved some heavy elements' by next to nothing, and Bi's in Bi₂Se₃ by over half."], "caution": "Some of these results are doubtful; see the notes after them.", "values": {"sites": {"Sr": {"Vzz_1e21_V_per_m2": -2.2, "asymmetry": 0.0, "isotope": "87Sr", "quadrupole_coupling_size_MHz": 16.2, "highest_NQR_line_MHz": 2.7}, "Ca": {"Vzz_1e21_V_per_m2": -0.77, "asymmetry": 0.0, "isotope": "43Ca", "quadrupole_coupling_size_MHz": 0.759, "highest_NQR_line_MHz": 0.163}, "Au1": {"Vzz_1e21_V_per_m2": 16.2, "asymmetry": 0.0, "Vzz_axis": "along c", "isotope": "197Au", "quadrupole_coupling_size_MHz": 215, "highest_NQR_line_MHz": 107}, "Au2": {"Vzz_1e21_V_per_m2": 20.9, "asymmetry": 0.0, "Vzz_axis": "along c (towards a neighbouring Ca)", "isotope": "197Au", "quadrupole_coupling_size_MHz": 276, "highest_NQR_line_MHz": 138}, "In": {"Vzz_1e21_V_per_m2": 14.1, "asymmetry": 0.0, "isotope": "115In", "quadrupole_coupling_size_MHz": 263, "highest_NQR_line_MHz": 43.8}}}, "structure": {"cell": {"a": 4.763, "c": 29.044}, "sites": [["Sr", "3a", 0, 0, 0], ["Ca", "3b", 0, 0, 0.5], ["Au", "6c", 0, 0, 0.1131], ["Au", "6c", 0, 0, 0.396], ["In", "6c", 0, 0, 0.2449]], "relaxed_in": "r²SCAN", "starting_structure": "a calculated one from the Alexandria database"}, "ground_state": {"method": "r²SCAN", "program": "dft", "energy_above_hull_meV_per_atom": 63, "magnetic_order": "none"}, "notes_on_the_results": {"notes": ["By Löwdin's projections in the DFT code, Au1's d orbitals hold 9.70 electrons, and dxy + dx²−y² − (dxz + dyz)/2 − dz² is −0.04, with z along the axis of Vzz; Au2's d orbitals hold 9.69 electrons, and dxy + dx²−y² − (dxz + dyz)/2 − dz² is −0.03, with z along the axis of Vzz. These counts move charge from anions to cations, so they compare only between sites with like neighbours, and to about 0.03 electron. A positive imbalance makes Vzz more positive, but uneven p orbitals, which aren't counted, often outweigh it.", "The gradient at Au1 and Au2 is less sure than the known error says. Those of linear gold(I) were 11 to 38% too small, and those of square-planar gold(III) up to 1.9 mm/s off, most of all where the measured one is near zero.", "At Sr, Ca and In, a coarser mesh of k-points may change the gradient by up to a quarter, or by 0.04 × 10²¹ V/m² where it is small.", "The remaining notes are on the crystal's structure and ground state.", "The crystal's relaxation moved far from the starting structure."]}, "run_times": {"this_property": ["r²SCAN single point with electric field gradients (8 atoms, 2,646 k-points): 96 s on 4 vCPUs (Intel Xeon).", "r²SCAN single point with electric field gradients on a coarser k-mesh as a check (8 atoms, 1,323 k-points): 36 s on 4 vCPUs (Intel Xeon).", "r²SCAN single point (8 atoms, 512 k-points): 24 s on 4 vCPUs (AMD EPYC).", "Together these used 10 vCPU-minutes."]}}